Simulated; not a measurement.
{"material": "amorphous C₅₁H₂₀Si₁₆N₁₃ at 2.572 g/cm³", "nominal_atomic_percent": {"C": 51.0, "H": 20.0, "N": 13.0, "Si": 16.0}, "how_its_cells_were_made": "Learned potentials (NEPs) cooled 6 melts of about 115 atoms (starting temperature 4000 K) at 8.8 to 35 K/ps, at the stated density. Of several coolings of each, the amorphous one of lowest energy was annealed by the learned potential PET-MAD. The amorphous ones were 6 from NEP89. VASP, in r²SCAN+rVV10 without spin, then relaxed each glass's atoms at 0 K. Springs hindered gas molecules from forming while it was hot. The density is an input. So fast a quench leaves far more dangling bonds than a real film has, and the composition may really crystallise or unmix.", "caution": "Some of these results are doubtful; see the notes after them.", "cell": "Number 1 of 6. One cell's values scatter about the glass's.", "atoms_in_the_cell": {"C": 59, "H": 23, "N": 15, "Si": 19}, "structure": {"method": "A learned potential's quench, last relaxed in r²SCAN+rVV10 by our DFT code.", "cubic_cell_side_angstrom": 9.84, "positions_angstrom": {"C": [[2.53, 8.73, 0.8], [3.68, 7.09, 3.99], [6.74, 9.36, 0.85], [7.4, 9.15, 4.53], [9.62, 6.13, 7.24], [6.59, 9.31, 3.29], [8.7, 9.67, 3.96], [7.29, 9.48, 2.13], [6.22, 1.67, 8.26], [4.43, 6.07, 8.83], [4.55, 9.23, 2.06], [3.17, 9.19, 9.43], [2.8, 7.73, 3.01], [0.02, 0.42, 4.69], [7.36, 7.65, 4.77], [8.7, 7.04, 8.08], [0.27, 9.42, 7.03], [5.35, 8.69, 3.16], [1.43, 7.47, 3.1], [0.58, 3.5, 4.04], [3.23, 9.63, 7.03], [5.51, 6.67, 6.15], [7.32, 7.07, 7.83], [1.43, 0.35, 4.16], [8.08, 4.28, 7.71], [5.21, 2.08, 7.24], [7.31, 4.98, 6.6], [5.0, 7.71, 4.03], [1.73, 5.69, 9.2], [4.07, 6.62, 6.41], [0.64, 7.7, 1.94], [2.17, 6.27, 7.91], [1.23, 6.49, 6.91], [9.64, 3.52, 5.39], [0.95, 9.43, 8.37], [4.47, 3.23, 7.34], [9.3, 4.79, 8.04], [9.0, 7.85, 1.97], [0.17, 0.64, 6.2], [4.61, 9.21, 9.45], [0.49, 8.42, 9.4], [0.95, 6.92, 4.36], [9.34, 1.64, 2.47], [6.66, 6.23, 6.98], [1.21, 8.26, 0.76], [8.74, 9.29, 2.43], [6.91, 9.74, 5.86], [3.28, 8.51, 1.95], [5.32, 9.26, 0.77], [1.74, 6.85, 5.58], [9.62, 6.1, 4.19], [5.94, 7.27, 5.0], [8.88, 1.32, 3.84], [2.46, 9.41, 8.28], [8.38, 7.53, 0.62], [3.14, 6.89, 5.38], [9.12, 7.72, 9.29], [9.49, 0.52, 1.76], [3.55, 6.39, 7.69]], "H": [[6.78, 7.89, 8.3], [9.8, 8.46, 6.64], [4.01, 0.51, 7.31], [6.61, 4.31, 6.13], [7.3, 9.58, 9.8], [1.54, 9.61, 3.27], [5.42, 6.47, 8.75], [2.38, 4.65, 6.12], [6.69, 8.94, 6.56], [8.17, 1.42, 0.21], [7.72, 0.47, 6.32], [2.11, 2.2, 8.35], [4.05, 6.41, 9.79], [0.69, 0.59, 8.8], [9.83, 0.45, 0.75], [5.14, 9.19, 8.51], [5.72, 1.43, 9.21], [3.8, 8.73, 6.79], [0.86, 6.2, 9.6], [2.46, 5.74, 0.15], [6.78, 0.78, 7.99], [7.52, 6.86, 0.58], [7.97, 7.45, 5.65]], "N": [[4.31, 4.11, 4.48], [1.41, 2.83, 7.95], [4.28, 0.82, 4.56], [5.49, 2.34, 2.46], [5.39, 4.97, 2.3], [2.35, 4.88, 2.41], [8.96, 4.68, 1.68], [3.8, 3.47, 0.39], [1.04, 3.23, 0.65], [6.5, 2.41, 5.06], [6.17, 3.99, 9.74], [2.82, 2.1, 2.53], [2.36, 2.25, 5.56], [8.41, 2.38, 0.01], [7.37, 4.01, 3.65]], "Si": [[3.4, 3.66, 5.89], [8.2, 6.88, 3.32], [5.78, 3.4, 3.86], [5.27, 3.56, 1.28], [2.5, 3.41, 1.45], [3.86, 5.27, 3.25], [2.79, 0.53, 5.4], [9.01, 5.23, 5.71], [7.28, 3.07, 8.83], [0.89, 4.07, 8.99], [5.6, 1.15, 5.65], [0.54, 4.89, 2.92], [4.27, 1.19, 2.84], [8.11, 2.77, 4.61], [4.63, 4.22, 8.9], [9.32, 3.04, 1.3], [1.71, 2.16, 3.82], [0.8, 2.39, 6.45], [7.35, 5.1, 2.39]]}}, "density": {"method": "It's an input.", "g_per_cm3": 2.57}, "pressure": {"method": "The static pressure at that density, in r²SCAN+rVV10 by our DFT code.", "known_error": "It was within 1.5 GPa of VASP's in 19 films. It depends on the quench, and isn't a prediction of a deposited film's stress.", "gpa": 9.0}, "thermal_conductivity": {"method": "Calculated by the harmonic theory of Allen and Feldman, in r²SCAN+rVV10 without spin, by our plane-wave PAW DFT code. That relaxed the cell's atoms again at its volume, to 0.003 eV/Å, and found its force constants by perturbation theory, at 500 eV and the k-point (¼, ¼, ¼). They were interpolated to 4×4×4 wavevectors. The long-ranged forces of the Born charges are left out in this cell, where the filled and empty levels at that k-point, which may be a defect's, lie within 0.5 eV, and the levels there are smeared by 0.05 eV. A mode's diffusivity sums its couplings to the others by the heat flux, and we gave that sum's delta function a Gaussian's standard deviation of 2.2 meV, which is four spacings of the lower half of the modes. The modes have Bose–Einstein statistics, and the structure is frozen at every temperature. Anharmonicity, the long free paths of sound waves, any electrons' heat and a film's interfaces are left out.", "known_error": "It failed its check, and can read far too low. For 17 films of silicon nitride, silicon and carbon at room temperature, it gave a median 0.7 of the measured value, and 0.4 to 1.0 for eight in ten. It told them apart no better than one constant does. Hydrogenated silicon came out at a third of the measured value, and a bulk diamond-like carbon at under a tenth. Three carbon films read 0.8 to 1.5 at room temperature, and 0.4 to 0.9 at 100 K.", "cautions": ["Some of these results are doubtful; see the notes after them."], "at_300_k_w_per_m_k": 1.25, "along_x_y_and_z_at_300_k_w_per_m_k": [1.5, 0.772, 1.48], "by_temperature_w_per_m_k": {"100 K": 0.425, "150 K": 0.699, "200 K": 0.927, "250 K": 1.11, "300 K": 1.25, "400 K": 1.45, "500 K": 1.58, "600 K": 1.66}, "notes_on_the_results": {"cautions": ["In this cell, halving or doubling the Gaussian changes the value at 100 K by 15%."]}}, "notes_on_the_results": {"caution": ["Some or all of this glass's cells have partly unmixed, into domains about as wide as a cell. So the values can depend on the cell's size, and needn't be a uniform glass's."]}, "run_times": ["r²SCAN+rVV10 relaxation, perturbation theory and Allen–Feldman sums in our DFT code (116 atoms): 504 s on 16 vCPUs (AMD EPYC)."]}